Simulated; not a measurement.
{"formula": "MgCd3(SeO3)4", "space_group": "P-1", "property": "refractive index and optical absorption", "method": {"name": "r²SCAN by independent particles, moved to HSE06's gap, without excitons, local fields, phonons or spin–orbit coupling", "program": "dft", "known_error": "In our tests on 54 crystals with direct gaps over 1.2 eV, it missed the refractive index measured below the gap by 3% on average, while Abbe numbers were about a quarter too high, and absorption near the edge was often only half the measured."}, "notes": ["Coordinates of k are in the reciprocal axes of the conventional cell.", "The remaining notes are on the crystal's structure and ground state.", "The gap in r²SCAN is typically 20 to 30% too narrow, by our tests."], "structure": {"cell": {"a": 8.289, "b": 8.422, "c": 9.516, "alpha": 86.2, "beta": 64.74, "gamma": 78.7}, "sites": [["Mg", "1a", 0, 0, 0], ["Mg", "1g", 0, 0.5, 0.5], ["Cd", "2i", 0.1689, 0.0321, 0.315], ["Cd", "2i", 0.2582, 0.5933, 0.1431], ["Cd", "2i", 0.3641, 0.2128, 0.9058], ["Se", "2i", 0.0172, 0.668, 0.809], ["Se", "2i", 0.2039, 0.1769, 0.6259], ["Se", "2i", 0.3701, 0.6508, 0.4101], ["Se", "2i", 0.4312, 0.7852, 0.8367], ["O", "2i", 0.0345, 0.3412, 0.6648], ["O", "2i", 0.0421, 0.3139, 0.3438], ["O", "2i", 0.0882, 0.1361, 0.1194], ["O", "2i", 0.1205, 0.0344, 0.5684], ["O", "2i", 0.1412, 0.426, 0.0528], ["O", "2i", 0.1794, 0.1135, 0.8053], ["O", "2i", 0.2159, 0.8199, 0.9809], ["O", "2i", 0.2767, 0.4998, 0.3819], ["O", "2i", 0.3277, 0.7812, 0.2732], ["O", "2i", 0.4066, 0.404, 0.6991], ["O", "2i", 0.4777, 0.052, 0.1562], ["O", "2i", 0.4788, 0.3471, 0.0594]], "relaxed_in": "r²SCAN", "starting_structure": "a measured one from the Crystallography Open Database"}, "values": {"refractive_index_at_long_wavelengths": 1.84, "electronic_permittivity": 3.39, "refractive_index_at_589_nm": 1.87, "refractive_index_at_589_nm_by_polarisation": {"at 40° from c": 1.84, "at 10° from a": 1.87, "at 24° from b": 1.91}, "birefringence_at_long_wavelengths": 0.061, "birefringence_at_589_nm": 0.065, "abbe_number": 37, "onset_of_direct_absorption_at_1_per_μm_eV": 5.42, "onset_above_band_gap_eV": 0.09, "onset_of_direct_absorption_at_10_per_μm_eV": 5.78, "direct_absorption_at_589_nm_per_μm": 0, "efficiency_of_an_ideal_solar_cell_0.5_μm_thick_by_direct_absorption_percent": 0.0}, "ground_state": {"method": "r²SCAN", "program": "dft", "energy_above_hull_meV_per_atom": 0, "magnetic_order": "none"}, "notes_on_the_results": {"notes": ["Every transition is moved up by 0.99 eV, which makes the least direct gap 5.38 eV, as in HSE06. The band gap in HSE06 is 5.33 eV, and without phonons nothing is absorbed between the two.", "The transition across r²SCAN's least direct gap, at a point near k = (0.2, −0.33, 0.12), is weak: its Kane energy 2|p|²/m is 0.20 eV, as a mean over polarisations. The first transition at that point whose mean Kane energy is 1 eV or more lies 0.87 eV higher.", "Some polarisation reaches 1 per μm at 5.38 eV, and at 5.62 eV all of them do, a spread of 0.24 eV. The first polarisation lies at 12° from c and the last at 32° from b, 87° apart.", "Up to 12 eV, the mean ε₂, smoothed by 0.1 eV, has a peak of 4.0 at 6.9 eV.", "The onsets share the error of HSE06's gap. In our tests on crystals other than halides to which it gave 4 to 6 eV, HSE06 missed 14 measured band gaps by 0.4 eV on average, nearly always too narrow, and 28 edges of absorption by as much, either way."]}, "run_times": {"this_property": ["HSE06 single point with band energies (40 atoms, 12 k-points, bands at 8 k-points): 86 s on 16 vCPUs (AMD EPYC).", "r²SCAN single point with independent-particle optics (40 atoms, 36 k-points, 330 bands, k·p interpolation between the k-points): 87 s on 16 vCPUs (AMD EPYC).", "r²SCAN single point with independent-particle optics (40 atoms, 36 k-points, 1 k-point for the optics, 70 empty bands): 42 s on 16 vCPUs (AMD EPYC).", "Together these used 57 vCPU-minutes."]}}